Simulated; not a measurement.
{"step": "Si3H8* + F* → SiH3SiH2SiH2* + HF*", "covered_by": "F*, 8 in the cell, or 5.1 a nm²", "face": "PtSi(011)", "about": "Part of a network of reactions for the thermal atomic layer deposition of PtSi on itself. The slab was cut from the crystal at rev-vdW-DF2's lattice (a = 5.657, b = 3.626, c = 5.967 Å), and is 8.2 Å thick, with its lowest 50% of atoms held and Si outermost. In rev-vdW-DF2 it had the lowest surface energy of 37 endings of 9 low-index faces that aren't polar, each in its smallest cell, at chemical potentials midway between those of the film's equilibria with its two neighbouring solids. In rev-vdW-DF2's tests of this slab with Cl, CO and an adatom, a finer k-mesh than the energies' moved an energy of adsorption by up to 0.02 eV (1.4%), and more held layers by 0.11 eV (9.7%), where the percentages are of those energies' mean size.", "method": "Plane-wave PAW DFT in our DFT code. rev-vdW-DF2 made the structures and vibrations, from starts that learned potentials proposed, and r²SCAN+rVV10, optB88-vdW and RPBE are single points on those structures. optB88-vdW is close kin to rev-vdW-DF2, so their agreement shows little. RPBE has no dispersion, so it binds large fragments too weakly, to the slab and to each other. A star marks what is adsorbed. Energies are electronic, with no zero-point energy unless they say so. PET-MAD ran with D3 dispersion. The slab is Pt48Si48, with its lowest 48 atoms held, in a cell of 1.58 nm² by 27.5 Å, with a dipole correction. Its k-mesh is 2×2 shifted for structures and 2×2 shifted for energies, which are extrapolated from a Gaussian smearing of 0.2 eV. Each energy had a search for lower electronic states. rev-vdW-DF2's also tested for a magnet, and the other methods have spin only where it found one. In a bond or a structure the slab's atoms are marked (s) and the layer's (l), and z is from the slab's highest atom under the layer alone. Atoms count as bonded within 1.22 times the sum of their covalent radii plus 0.1 Å, and hollows of different stacking aren't told apart. Wavenumbers are with the slab held still, so by the reduced mass the stretch of a bond to one of its atoms is too low, by up to about half where that atom is much the lighter. The layer is held still too, so the stretch of a heavy atom's bond to one of its light atoms can be several times too low. The layer's copies are spectators, and whatever the equation names is added to them. Every structure has that same count, which stay whole on the slab but are arranged anew, and its energy is taken against the layer alone, as its own search arranged it, which needn't be the lowest way. What is added can squeeze the spectators into the rest of a small cell, which can cost more than on a wide face at this coverage. Only a metal atom that is added, bare or in a complex, may bond to spectators, and not if one of its ligands is their like. Any other bond to one counts as another species, and so as another step. Whether such a layer would form, or last at a process's temperature, isn't tested here. Each reactant and product is at its lowest found, in a cell of its own with the whole layer. But Si3H8* was sought by landing the free molecule, so a lower form may lie behind a barrier. A path may pass through such a form, and the values still count from the given one.", "the_layer_alone_in_rev-vdW-DF2": {"copies_by_their_bonds": {"F to 1 Si": 8}}, "search": "The learned potential PET-MAD began 18 scans and 40 guesses with the bonds half made, tried tops in 64 further arrangements of the spectators, and refined the lowest. DFT tried 2 of its lowest paths, and a lower one may exist. Moves between sites, of the spectators too, are taken to be faster than the step.", "known_errors": ["Against 15 barriers of small molecules on Ru, Rh, Ir and NiAl, derived from measurements (three are those of functionals that match molecular beams, one of them RPBE), the mean absolute error was 0.41 eV (46% of the mean size) in rev-vdW-DF2, 0.50 (55%) in r²SCAN+rVV10, 0.35 (39%) in optB88-vdW and 0.16 (18%) in RPBE. On average rev-vdW-DF2 put the 7 from the gas 0.56 eV (77%) too low, the 5 splittings on the surface 0.29 eV (31%) too low and the 3 recombinations 0.28 eV (22%) too high. In rev-vdW-DF2, 29 differences between them of over 0.2 eV (0.87 on average) were 58% off, and 86% had the right sign. So rev-vdW-DF2 missed our pass mark (0.2 eV and 25%, with differences under 50% off and 85% right in sign). RPBE met it. Trends between faces are barely tested. No measured case had a halogen, a precursor or a large ligand, or was on Mo or a silicide.", "That check is of clean faces. Among spectators only two values were checked, water's binding among O on Ru and CO's barrier to burning among O on Rh (with 0.44 of a layer, against the measured 0.5), and the mean absolute error was 0.18 eV (20% of the mean size) in rev-vdW-DF2, 0.33 (37%) in r²SCAN+rVV10, 0.18 (21%) in optB88-vdW and 0.27 (30%) in RPBE. These are too few for a pass.", "A lower arrangement may exist. A fragment that is no step's reactant has seldom had such a start.", "Of 161 random states and tops on covered faces, a search twice as long from another seed found one lower by over 0.1 eV for 29 (18%), by 1.12 eV at most, and only a higher one for 25. It found one for 1 of the 2 that had none.", "In 14 random cases with no spin in the narrower cells, VASP's r²SCAN+rVV10 gave the saddles' heights over their two ends within 0.008 eV of this program's on average (1.0% of their mean size), and 0.04 eV at worst."], "outcome": "The top is a saddle that was converged on DFT's forces, with a negative curvature along its mode. DFT relaxations from its two sides gave the structures before and after it. Those could stop at 0.05 eV/Å, so either may be a shelf and no true minimum.", "top_above_the_reactants_eV": {"covered": {"rev-vdW-DF2": 1.97, "r²SCAN+rVV10": 2.15, "optB88-vdW": 2.13, "RPBE": 2.12, "range": "0.18 eV, 9% of their mean size (0.18 eV without RPBE)"}}, "top_above_the_products_eV": {"covered": {"rev-vdW-DF2": 1.43, "r²SCAN+rVV10": 1.56, "optB88-vdW": 1.4, "RPBE": 1.62, "range": "0.22 eV, 15% of their mean size (0.16 eV without RPBE)"}}, "reaction_energy_eV": {"covered": {"rev-vdW-DF2": 0.54, "r²SCAN+rVV10": 0.6, "optB88-vdW": 0.73, "RPBE": 0.5, "range": "0.23 eV, 39% of their mean size (0.19 eV without RPBE)", "signs": "agree"}, "clean": {"rev-vdW-DF2": 0.84, "r²SCAN+rVV10": 0.91, "optB88-vdW": 0.92, "RPBE": 0.81}}, "rates": {"about": "By transition-state theory, at kT/h over the highest in free energy of the top and the two sides, with no tunnelling, diffusion or count of equivalent paths. Where two fragments meet, a constant is per site, and is to be multiplied by both coverages. The adsorbate's atoms vibrate harmonically on a rigid slab, with imaginary modes and those under 50 cm⁻¹ raised to that, which understates the entropy of what is loosely bound. They leave out the layer's own vibrations and the entropy of its arrangements.", "°C": [200, 300, 400], "forward": {"rev-vdW-DF2_zero_point_change_to_the_top_eV": -0.08, "rev-vdW-DF2_prefactor_over_the_top_at_300_°C_per_s": "3.3e+12", "log10_rate_constant_per_s": {"rev-vdW-DF2": [-7.7, -4.1, -1.6], "r²SCAN+rVV10": [-9.6, -5.7, -2.9], "optB88-vdW": [-9.4, -5.5, -2.8], "RPBE": [-9.2, -5.4, -2.7], "range": [1.9, 1.6, 1.3], "range_without_RPBE": [1.9, 1.6, 1.3]}}, "backward": {"rev-vdW-DF2_zero_point_change_to_the_top_eV": -0.14, "rev-vdW-DF2_prefactor_over_the_top_at_300_°C_per_s": "3.2e+11", "log10_rate_constant_per_s": {"rev-vdW-DF2": [-2.3, 0.1, 1.8], "r²SCAN+rVV10": [-3.6, -0.9, 0.9], "optB88-vdW": [-1.9, 0.4, 2.1], "RPBE": [-4.2, -1.5, 0.4], "range": [2.3, 1.9, 1.7], "range_without_RPBE": [1.7, 1.3, 1.2]}}}, "in_rev-vdW-DF2": {"apart": {"Si3H8*": "no bond to the slab", "F*": "F to 1 Si", "HF*": "it lies clear of the slab", "SiH3SiH2SiH2*": "Si to 1 Pt"}, "along_the_path": {"before": {"eV_against_the_top_on_the_structures_mesh": -1.57, "parting_Si1–H4_Å": 1.58, "forming_H4–F12_Å": 3.76, "bonded": "H to 1 Pt; F to 1 Si"}, "top": {"eV_against_the_top_on_the_structures_mesh": 0.0, "parting_Si1–H4_Å": 2.18, "forming_H4–F12_Å": 1.6, "bonded": "Si to 1 Pt; H to 1 Pt; F to 1 Pt"}, "after": {"eV_against_the_top_on_the_structures_mesh": -1.37, "parting_Si1–H4_Å": 4.67, "forming_H4–F12_Å": 0.94, "bonded": "Si to 1 Pt"}}, "at_the_top": {"bonds_to_the_slab_Å": {"Si1–Pt(s)": [2.55], "H4–Pt(s)": [1.73], "F12–Pt(s)": [2.28]}, "own_bonds_Å": {"Si1–H2": 1.5, "Si1–H3": 1.49, "Si1–Si5": 2.35, "Si5–H6": 1.49, "Si5–H7": 1.51, "Si5–Si8": 2.35, "Si8–H9": 1.49, "Si8–H10": 1.49, "Si8–H11": 1.5}, "bader_charge_e": 0.01, "bader_charges_e": {"Si1": 1.47, "Si5": 1.4, "Si8": 2.05, "F12": -0.68}, "work_function_eV": {"the_layer_alone": 6.17, "with_it": 6.05}, "wavenumbers_cm-1": "434i 40 51 84 95 109 125 135 154 223 273 311 358 379 413 445 501 508 593 640 659 690 746 848 887 902 915 920 1104 2083 2133 2144 2158 2171 2188 2205", "to_the_nearest_spectators_Å": ["H6–F(l) 2.47", "Si1–F(l) 3.20", "Si1–F(l) 3.24"]}}, "notes": ["The clean face's top is no saddle."], "doubts": ["Some of these results are doubtful; see the notes after them."], "notes_on_the_results": {"doubts": ["On PET-MAD 11 of 56 starts of Si3H8* broke up, so it may split where it reaches the slab, as most of those starts put it in a ready hole in the layer. Its state is only the lowest that stayed whole.", "F*, with the layer, moves an atom of the slab by about 1.75 Å, so it doesn't simply lie on the face as that was cut."]}, "run_times": ["a search for a fragment's layers with the learned potential PET-MAD (120 atoms): 4,439 s on 16 vCPUs (AMD EPYC).", "anneals by molecular dynamics, and relaxations with a learned potential, and not DFT (104 atoms): 102 s on one shared H100.", "relaxations with a learned potential, and not DFT (104 atoms): 1 s on one shared H100.", "rev-vdW-DF2 relaxation of a slab in our DFT code, 3 runs (104 atoms): 104 to 187 s each on 16 vCPUs (AMD EPYC, Intel Xeon).", "rev-vdW-DF2 single point on a slab in our DFT code, with a search for lower electronic states, 4 runs (104 to 116 atoms): 37 to 885 s each on 16 vCPUs (AMD EPYC, Intel Xeon).", "a search for a fragment's poses with the learned potential PET-MAD (107 atoms): 632 s on 16 vCPUs (AMD EPYC).", "a search for a step's saddles with the learned potential PET-MAD, 2 runs (108 to 116 atoms): 2,565 to 2,860 s each on 16 vCPUs (AMD EPYC).", "a search for a fragment's poses among spectators with the learned potential PET-MAD (115 atoms): 651 s on 16 vCPUs (Intel Xeon).", "rev-vdW-DF2 search for a saddle and its ends in our DFT code, with the learned potential PET-MAD choosing the steps (116 atoms): 2,746 s on 16 vCPUs (Intel Xeon).", "r²SCAN+rVV10 single point on a slab in our DFT code, with a search for lower electronic states, 2 runs (104 to 116 atoms): 185 to 223 s each on 16 vCPUs (AMD EPYC, Intel Xeon).", "optB88-vdW single point on a slab in our DFT code, with a search for lower electronic states, 2 runs (104 to 116 atoms): 48 to 68 s each on 16 vCPUs (AMD EPYC).", "RPBE single point on a slab in our DFT code, with a search for lower electronic states, 2 runs (104 to 116 atoms): 31 to 48 s each on 16 vCPUs (AMD EPYC, Intel Xeon).", "rev-vdW-DF2 force constants of an adsorbate by finite differences in our DFT code, 2 runs (116 atoms): 732 to 1,280 s each on 16 vCPUs (AMD EPYC, Intel Xeon)."]}